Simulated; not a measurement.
{"formula": "LiAm3TaO6", "space_group": "R-3c", "property": "magnetic ordering temperature, exchange couplings and magnons", "method": {"name": "r²SCAN fit to collinear orders' energies, with a classical Monte Carlo", "program": "The DFT code and UppASD 6.0.2", "known_error": "Our tests had too few crystals with such spins to give its error."}, "notes": ["These values belong to the calculated collinear order, which may well not be the real one, and another order would have others.", "The couplings are from the energies of collinear orders, with the relaxed crystal held. 21 runs were made, in cells of up to 44 atoms. The k-meshes have 45 to 80 points. The order's distortion, which is averaged out of the structure, is left out of these runs too. It lowers the calculated order, so the model can understate that order's stability and its ordering temperature.", "The Curie–Weiss temperature is much rougher than an ordering temperature, and can have the wrong sign where couplings compete.", "With the same couplings, quantum spins S would have mean-field and Curie–Weiss temperatures (S + 1)/S times as large as these classical ones.", "The remaining notes are on the crystal's structure and ground state.", "Nearly all the compounds of Am from which the hull is built are copies of like elements' compounds, so a missing competing phase is likelier than usual.", "A partly filled 5f shell has several states in r²SCAN, and a calculation can end in one that is up to 0.1 eV per atom above the lowest, with another gap and another ranking of the magnetic orders. In our tests against measurement, r²SCAN bound trivalent americium too weakly, by about 0.8 eV for each Am atom, and tetravalent by 0.4. So it can make americium divalent where it really isn't.", "The ground state's moments on americium are the spins alone, without the orbital moments that spin–orbit coupling brings. In trivalent americium, the usual kind, the orbital moment cancels the spin, so americium may really have no moment.", "r²SCAN puts the filled 5f levels of americium too high and the empty ones too low, so the real gap may be much wider than r²SCAN's, as it was by 1.5 to 2 eV in our tests of three dioxides.", "The ground state's two gaps alone don't show whether spin–orbit coupling has inverted the bands.", "With spin–orbit coupling a gap in r²SCAN is usually too narrow, unless the bands are inverted, so it needn't be nearer the real one than the gap without.", "r²SCAN can choose the wrong magnetic order, or give one to a crystal that really has none."], "caution": "The crystal's structure or ground state is in some doubt; see the notes after the results.", "values": {"neel_temperature_K": null}, "structure": {"cell": {"a": 9.666, "c": 11.196}, "sites": [["Li", "6a", 0, 0, 0.25], ["Am", "18e", 0.3512, 0, 0.25], ["Ta", "6b", 0, 0, 0], ["O", "36f", 0.021, 0.177, 0.3933]], "relaxed_in": "r²SCAN", "starting_structure": "a guess, made by putting other elements into another crystal's structure, with its cell estimated from like compounds, by learned potentials and a fit to DFT's volumes"}, "ground_state": {"method": "r²SCAN", "program": "dft", "energy_above_hull_meV_per_atom": 20, "magnetic_order": "antiferromagnetic"}, "notes_on_the_results": {"notes": ["Because of the f moments of Am, none of the figures below is given as a value.", "They are fitted to E = −Σ J e·e over pairs of unit vectors, so a positive J favours parallel spins. There are 14 couplings, out to 7.5 Å, which take in those of longer bonds. Of the couplings, 1 is too small to tell from none, and taken as none. The fit misses the energies by 0.10 meV per spin, where those energies span 20 meV per spin. The spins are Am 7.0 μB, by the orders' net moments. Spin–orbit coupling is left out, and the functional describes the f moments of Am badly, so what follows may be far from the truth.", "The chief couplings in meV, each with the first atom's number of such neighbours and how their spins lie: Am–Am +1.25 (4 at 3.65 Å, 33% opposed), +1.27 (2 at 3.74 Å, 67% opposed), −4.85 (2 at 3.89 Å, opposed), +0.79 (4 at 5.44 Å, 67% opposed), −0.66 (2 at 5.88 Å, 67% opposed), −0.73 (2 at 6.29 Å, opposed), −0.26 (2 at 6.47 Å, 67% opposed), −4.19 (2 at 6.55 Å, opposed), −0.38 (4 at 6.55 Å, 33% opposed), −0.75 (4 at 6.71 Å, parallel), −0.43 (4 at 6.79 Å, 33% opposed), −0.37 (4 at 6.84 Å, 67% opposed), −0.24 (2 at 7.47 Å, 67% opposed).", "All of one atom's couplings add up to: Am +16.5 meV. In such a sum each counts as positive where it favours this order. In the model, parallel spins lie 18 meV per spin above this order, with the structure held.", "Cooled in UppASD, the model ends in another collinear order, 0.08 meV per spin below this order. That gain is 0.9% of the cooled state's energy. In that state the Am–Am pairs at 3.65 Å that are parallel in this order have a mean cosine of −1.00, and the Am–Am pairs at 5.44 Å that are opposed in this order have a mean cosine of +1.00. The gain is under twice what the fit misses its own energies by, so it doesn't show which state is really lower.", "In a classical Monte Carlo (UppASD) the cooled state orders at 35 K, against 64 K in mean field. That state isn't the collinear order that was calculated, but is nearly level with it and has no net moment either. Couplings that oppose this order cancel 42% of those that favour it. The Monte Carlo's figure is sensitive to errors in that share. The Curie–Weiss temperature is −73 K for these classical spins.", "The remaining notes are on the crystal's structure and ground state.", "In its magnetic order, a distortion strains the crystal by up to 0.4% and shifts atoms by up to 0.03 Å, which is averaged out in the structure that is given."]}, "run_times": {"this_property": ["r²SCAN single point, 19 runs (spin-polarised): from 29 s to 5.8 min (both of those: 44 atoms, 45 k-points) on 16 vCPUs, summing to 36 min.", "r²SCAN single point, 2 runs (22 atoms, 80 k-points, spin-polarised): 99 s to 2.5 min each on 4 vCPUs (Intel Xeon).", "UppASD, classical Heisenberg Monte Carlo temperature scan with the model's ground state (6 spins and 114 couplings per cell, supercells of some thousands of spins): 25 s on 16 vCPUs (AMD EPYC).", "Together these used 9.9 vCPU-hours."]}}